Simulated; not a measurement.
{"formula": "MgV2O4", "space_group": "I4_1/a", "property": "core-level binding energy in X-ray photoemission", "of": {"line": "Mg 2p3/2"}, "method": {"name": "r²SCAN+U (U = 1 eV on V) without the valence electrons' spin–orbit coupling, with a core electron taken out of one atom in a supercell of 56 atoms, and the valence electrons relaxed (ΔSCF)", "program": "dft", "known_error": "We have set no line with a U against a measurement. Without one, r²SCAN's own energies in crystals with a gap were usually too high, by up to 1.3 eV for a 1s line and 3.8 for others."}, "notes": ["The spins were started in the crystal's antiferromagnetic order.", "Counted from the valence band's top, an energy tells as much of that top as of the atom's charge, and a spectrum that is counted from the Fermi level would lie higher.", "The energies are the calculation's own, with no measured line to set their scale. In the supercell, the DFT code's search for a lower state of the electrons was off. Satellites, vibrations and surfaces are left out.", "The remaining notes are on the crystal's structure and ground state.", "In our tests on oxides, the gap in r²SCAN with a U missed measured ones by 0.5 eV on average, and was about as often too wide as too narrow.", "r²SCAN+U can choose the wrong magnetic order, or give one to a crystal that really has none.", "With a U, an order of the d orbitals can distort a crystal far more than it really does."], "values": {"binding_energy_from_the_valence_band_top_eV": 50.71, "counted_from": "the valence band's top"}, "structure": {"origin_choice": 2, "cell": {"a": 5.991, "c": 8.342}, "sites": [["Mg", "4a", 0, 0.25, 0.125], ["V", "8d", 0, 0, 0.5], ["O", "16f", 0.0083, 0.0189, 0.7396]], "relaxed_in": "r²SCAN+U (U = 1 eV on V)", "starting_structure": "a measured one from the Crystallography Open Database"}, "ground_state": {"method": "r²SCAN+U", "program": "dft", "energy_above_hull_meV_per_atom": 0, "magnetic_order": "antiferromagnetic"}, "notes_on_the_results": {"notes": ["The same calculation in plain r²SCAN gives 51.20 eV.", "The hole leaves the supercell charged. The DFT code adds 0.47 eV for its periodic images, with the electrons' permittivity of 5.1 to 5.7 that it gives in PBEsol+U.", "The remaining notes are on the crystal's structure and ground state.", "The crystal's relaxation began in space group Fd-3m with 14 atoms in the primitive cell, and didn't keep that symmetry."]}, "run_times": {"this_property": ["r²SCAN+U single point (28 atoms, 32 k-points, spin-polarised): 14 s on 4 vCPUs (AMD EPYC).", "PBEsol+U DFPT permittivity and Born charges with their ground state (28 atoms, 64 k-points, 64-point k-mesh for the field's response in a reduced basis, spin-polarised): 6.0 min on 16 vCPUs (AMD EPYC).", "pydefect, image-charge correction: 2 s on 4 vCPUs (AMD EPYC).", "r²SCAN+U ΔSCF core-level binding energy from a ground state and a core-hole run (56 atoms, 16 k-points, spin-polarised): 3.1 min on 16 vCPUs (AMD EPYC).", "r²SCAN single point (28 atoms, 32 k-points, spin-polarised): 44 s on 4 vCPUs (AMD EPYC).", "r²SCAN ΔSCF core-level binding energy from a ground state and a core-hole run (56 atoms, 16 k-points, spin-polarised): 1.9 min on 16 vCPUs (AMD EPYC).", "Together these used 3.0 vCPU-hours."]}}